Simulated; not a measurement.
{"formula": "SrLa2F8", "space_group": "Cm", "property": "Bader charges", "method": {"name": "r²SCAN, with Bader's analysis of the density", "program": "our DFT code", "known_error": "In our tests on over 100 crystals, our DFT code's and VASP's mean charges of an element differed by 0.01 e in the median, and by about 0.3 e at most, in perchlorates, where our DFT code's match a calculation with all the electrons."}, "notes": ["A Bader charge is not an oxidation state: in a salt it's usually smaller, and in an alloy it also counts how the atoms share the space.", "Our own script averages the atoms' charges, and gives any maximum of the density on a bond between two like atoms of a non-metal or metalloid to those atoms.", "The remaining notes are on the crystal's structure and ground state.", "The gap of a halide in r²SCAN is typically 25 to 35% too narrow, by our tests."], "structure": {"cell": {"a": 7.289, "b": 10.835, "c": 4.458, "beta": 105.52}, "sites": [["Sr", "2a", 0, 0, 0], ["La", "4b", 0.0111, 0.3204, 0.3853], ["F", "2a", 0.3737, 0, 0.0828], ["F", "2a", 0.6507, 0, 0.6872], ["F", "4b", -0.0016, 0.2322, 0.8763], ["F", "4b", 0.1976, 0.1337, 0.4412], ["F", "4b", 0.3141, 0.3656, 0.2851]], "relaxed_in": "r²SCAN", "starting_structure": "a calculated one from the Alexandria database"}, "values": {"mean_charges_e": {"Sr": 1.75, "La": 2.37, "F": -0.81}, "mean_basin_volumes_Å3": {"Sr": 17.3, "La": 17.6, "F": 14.6}}, "ground_state": {"method": "r²SCAN", "program": "our DFT code", "energy_above_hull_meV_per_atom": 72, "magnetic_order": "none"}, "run_times": {"this_property": ["Our DFT code, r²SCAN single point with Bader charges (11 atoms, 224 k-points): 29 s on 4 vCPUs (AMD EPYC)."]}}